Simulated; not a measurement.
{"formula": "PaO(PO4)", "space_group": "C2/c", "property": "effective masses", "method": {"name": "r²SCAN without spin–orbit coupling or phonons, as the bare bands' conductivity masses, averaged over each edge's carriers at 300 K", "program": "The DFT code and BoltzTraP2 26.3.1"}, "notes": ["A carrier's mass is the harmonic mean over directions.", "The distance to the next band is the least at one k-point, among the states within 0.1 eV of the edge.", "A density-of-states mass gives the effective density of states at 300 K, and can lie under the conductivity mass where a band isn't parabolic.", "Values are capped at 50 mₑ. A heavier mass is only rough, and the interpolation's noise can make it far too light.", "In reality an actinide's 5f bands are much changed by spin–orbit coupling and by correlation, which are left out, so the figures for any edge that is made of them are only a rough guide.", "Coordinates of k are in the reciprocal axes of the conventional cell.", "The remaining notes are on the crystal's structure and ground state.", "Few compounds of Pa have been made, so a missing competing phase is likelier than usual.", "Where empty 5f levels set the gap, that in r²SCAN can be far narrower than a hybrid functional's, and we haven't tested it against measurement.", "With spin–orbit coupling a gap in r²SCAN is usually too narrow, so it needn't be nearer the real one than the gap without."], "caution": "Some of these results are doubtful; see the notes after them.", "structure": {"cell": {"a": 8.031, "b": 7.887, "c": 8.065, "beta": 120.11}, "sites": [["Pa", "4a", 0, 0, 0], ["P", "4e", 0, 0.3775, 0.25], ["O", "4e", 0, 0.9309, 0.25], ["O", "8f", 0.0013, 0.2642, 0.0946], ["O", "8f", 0.1806, 0.4886, 0.3413]], "relaxed_in": "r²SCAN", "starting_structure": "a calculated one from the Alexandria database"}, "values": {"electron_mass_mₑ": 39, "electron_masses_by_direction_mₑ": {"along c": 13, "along b": "over 50", "normal to the bc plane": "over 50"}, "electron_density_of_states_mass_mₑ": 33, "effective_density_of_conduction_states_at_300_K_per_cm3": 4.8e+21, "conduction_bottom_at": "zone-boundary point k = (0.5, 0.5, 0)", "distance_to_the_next_conduction_band_eV": 0.0, "hole_mass_mₑ": 3.6, "hole_masses_by_direction_mₑ": {"along c": 1.5, "normal to the bc plane": 11, "along b": 12}, "hole_density_of_states_mass_mₑ": 9.8, "effective_density_of_valence_states_at_300_K_per_cm3": 7.7e+20, "valence_top_at": "near k = (0.66, 0.25, 0.01)", "distance_to_the_next_valence_band_eV": 0.24}, "ground_state": {"method": "r²SCAN", "program": "dft", "energy_above_hull_meV_per_atom": 0, "magnetic_order": "none"}, "notes_on_the_results": {"notes": ["The conduction band comes within 0.02 eV of its bottom at a point near k = (0.66, 0.25, 0.01) too.", "Electrons, whose edge lies at the zone-boundary point k = (0.5, 0.5, 0): 13.4 mₑ along c, 910 along b and 980 normal to the bc plane, with a harmonic mean of 39.0. Their band comes within 0.02 eV of that edge at a point near k = (0.66, 0.25, 0.01), where the gap counts as direct. Their density-of-states mass, with all bands and valleys, is 33.4 mₑ. At the edge's own wavevector, the next band lies 0.12 eV higher. Among the states within 0.1 eV of the edge, that vertical distance falls to zero.", "The remaining notes are on the crystal's structure and ground state.", "Only estimates put some other structures of this formula higher, so one may still be lower. They rest partly on a stored DFT result in the DFT code's r²SCAN+rVV10, shifted by a fit to the scale of the DFT code's r²SCAN, and partly on a structure that a learned potential relaxed, and DFT didn't."], "on_the_method": {"known_error": "We have no test on bands as narrow as its electrons' and holes', whose masses depend strongly on the functional, and whose real carriers often hop as small polarons."}}, "run_times": {"this_property": ["r²SCAN single point with band energies, 5 runs (14 atoms, 45 k-points): from 9 s (bands at 70 k-points) to 12 s (bands at 320 k-points) on 16 vCPUs (AMD EPYC), summing to 55 s.", "r²SCAN single point with band energies (14 atoms, 45 k-points, bands at 1 k-point): 7 s on 4 vCPUs (AMD EPYC).", "BoltzTraP2, band interpolation and Boltzmann transport (14 atoms, 9 bands, 600 irreducible k-points): 7 s on 4 vCPUs (AMD EPYC).", "Together these used 16 vCPU-minutes."]}}